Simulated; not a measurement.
{"formula": "CuAg4Ga2", "space_group": "Cmmm", "property": "relaxed structure and formation energy", "method": {"name": "r²SCAN", "program": "dft", "known_error": "On alloys and other crystals with few anions or none in our tests, it missed measured formation enthalpies by 0.05 eV per atom and volumes by 1.5% on average. Its competing phases and elements may have used any of our builds. Put on one zero, their energies agreed within 0.13 meV per atom in nine of ten, but about one magnetic run in fifty ended in another state."}, "notes": ["A learned potential took the relaxation's first steps, and DFT finished it. No distortion of lower symmetry was looked for, except any that an order of spins or orbitals brings, so the crystal may be unstable against one.", "The hull is built from a list of measured and predicted phases of these elements, in the same method. Most of those were relaxed by a learned potential and then loosely by DFT, which in a few left the potential's cell as it was.", "In our tests the cohesive energies of 22 transition metals missed by 0.4 eV per atom on average, and a compound carries its elements' errors in proportion.", "The states at the Fermi level are averaged over about 0.1 eV.", "A label such as Ag1 counts that element's sites, in the structure's order.", "The formation energy is relative to fcc Cu, fcc Ag and α-Ga.", "Our list of phases has no other structure of this formula, so none was compared."], "values": {"formation_energy_eV_per_atom": 0.046, "energy_above_hull_meV_per_atom": 89, "cohesive_energy_eV_per_atom": 2.96, "band_gap_eV": 0.0, "states_at_fermi_level_per_eV_per_atom": 0.29, "unenhanced_sommerfeld_coefficient_mJ_per_K2_per_mol_of_atoms": 0.67, "density_g_per_cm3": 8.93, "volume_Å3_per_atom": 16.86, "magnetic_order": "none", "dimensions_of_bonding": 3, "is_polar": false, "nearest_neighbours_Å": {"Cu–Ga": 2.57, "Cu–Ag": 2.66, "Ag–Ga": 2.73}, "neighbours": {"Cu": "4 Ga at 2.57 Å and 8 Ag (4 at 2.66 and 4 at 3.10 Å)", "Ag1": "2 Cu at 2.66 Å, 4 Ga at 2.81 Å and 4 Ag at 2.87 Å", "Ag2": "4 Ga at 2.73 Å, 5 Ag (1 at 2.77 and 4 at 2.87 Å) and 2 Cu at 3.10 Å", "Ga": "2 Cu at 2.57 Å, 8 Ag (4 at 2.73 and 4 at 2.81 Å) and 1 Ga at 2.99 Å"}, "lowest_mixture_of_other_formulas": [{"formula": "Ag", "share_of_atoms": 0.571}, {"formula": "CuGa2", "space_group": "Fm-3m", "share_of_atoms": 0.429, "formation_energy_eV_per_atom": -0.099, "structure_is_by_analogy": true}], "energy_above_that_mixture_meV_per_atom": 89}, "structure": {"cell": {"a": 7.349, "b": 7.689, "c": 4.177}, "sites": [["Cu", "2a", 0, 0, 0], ["Ag", "4e", 0.25, 0.25, 0], ["Ag", "4h", 0.3113, 0, 0.5], ["Ga", "4j", 0, 0.1942, 0.5]], "relaxed_in": "r²SCAN", "before_relaxation": {"source": "a calculated one from the Alexandria database", "space_group": "Cmmm", "cell": {"a": 7.443, "b": 7.7, "c": 4.305}, "sites": [["Cu", "2a", 0, 0, 0], ["Ag", "4e", 0.25, 0.25, 0], ["Ag", "4h", 0.31, 0, 0.5], ["Ga", "4j", 0, 0.1942, 0.5]]}}, "notes_on_the_results": {"notes": ["The CuGa₂ in the mixture lies 21 meV per atom below a measured form, which is in space group P4/mmm (COD 1524302).", "No lower state came from starting with parallel spins."]}, "run_times": {"relaxation_and_ground_state": ["The learned potential PET-MAD, first guess at the structure, which DFT may not use (7 atoms): 19 s on 4 vCPUs (AMD EPYC).", "r²SCAN single point, 5 runs (7 atoms): from 10 s (288 k-points, light settings) to 20 s (800 k-points) on 4 vCPUs (AMD EPYC), summing to 73 s.", "r²SCAN relaxation (7 atoms, 300 k-points, 7 steps): 27 s on 4 vCPUs (AMD EPYC).", "r²SCAN relaxation (7 atoms, 800 k-points, 5 steps): 13 s on 16 vCPUs (AMD EPYC).", "r²SCAN single point with band energies (7 atoms, 360 k-points, bands at 322 k-points): 9 s on 16 vCPUs (AMD EPYC).", "Together these used 14 vCPU-minutes."]}}